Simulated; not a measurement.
{"formula": "Zr2TiNi3PdAs4", "space_group": "Pm", "property": "electric field gradients and quadrupole couplings", "method": {"name": "r²SCAN", "program": "our DFT code", "known_error": "In our tests on 74 crystals, 83 quadrupole couplings of various elements lay typically 10% from the measured ones, and within 25% four times in five, though small ones can be far off."}, "notes": ["The gradients are for atoms at rest. Vzz is the tensor's principal value of largest size. A coupling is the size of eQVzz/h, for the isotope's tabulated quadrupole moment Q (Stone, IAEA, INDC(NDS)-0833, 2021). A site's number counts its element's sites in the structure's order."], "caution": "Some of these results are doubtful; see the notes after them.", "values": {"sites": {"Zr1": {"Vzz_1e21_V_per_m2": -2.99, "asymmetry": 0.58, "isotope": "91Zr", "quadrupole_coupling_size_MHz": 12.7, "highest_NQR_line_MHz": 3.61}, "Zr2": {"Vzz_1e21_V_per_m2": 5.41, "asymmetry": 0.9, "isotope": "91Zr", "quadrupole_coupling_size_MHz": 23.0, "highest_NQR_line_MHz": 6.19}, "Ti": {"Vzz_1e21_V_per_m2": -1.81, "asymmetry": 0.13, "isotope": "49Ti", "quadrupole_coupling_size_MHz": 10.8, "highest_NQR_line_MHz": 2.31}, "Ni1": {"Vzz_1e21_V_per_m2": -1.78, "asymmetry": 0.63, "isotope": "61Ni", "quadrupole_coupling_size_MHz": 6.97, "highest_NQR_line_MHz": 3.71}, "Ni2": {"Vzz_1e21_V_per_m2": 2.85, "asymmetry": 0.03, "isotope": "61Ni", "quadrupole_coupling_size_MHz": 11.2, "highest_NQR_line_MHz": 5.58}, "Ni3": {"Vzz_1e21_V_per_m2": 2.14, "asymmetry": 0.39, "isotope": "61Ni", "quadrupole_coupling_size_MHz": 8.39, "highest_NQR_line_MHz": 4.3}, "Pd": {"Vzz_1e21_V_per_m2": null}, "As1": {"Vzz_1e21_V_per_m2": -13.7, "asymmetry": 0.61, "Vzz_axis": "towards a neighbouring Zr", "isotope": "75As", "quadrupole_coupling_size_MHz": 103, "highest_NQR_line_MHz": 54.6}, "As2": {"Vzz_1e21_V_per_m2": -5.31, "asymmetry": 0.54, "Vzz_axis": "along b", "isotope": "75As", "quadrupole_coupling_size_MHz": 39.9, "highest_NQR_line_MHz": 20.9}, "As3": {"Vzz_1e21_V_per_m2": 6.97, "asymmetry": 0.62, "Vzz_axis": "at 28° to its shortest bond (to Ni)", "isotope": "75As", "quadrupole_coupling_size_MHz": 52.4, "highest_NQR_line_MHz": 27.8}, "As4": {"Vzz_1e21_V_per_m2": 9.73, "asymmetry": 0.2, "Vzz_axis": "towards a neighbouring Ni", "isotope": "75As", "quadrupole_coupling_size_MHz": 73.2, "highest_NQR_line_MHz": 36.8}}}, "structure": {"cell": {"a": 6.494, "b": 3.799, "c": 7.264, "beta": 90.18}, "sites": [["Zr", "1a", 0, 0, 0], ["Zr", "1b", 0.4565, 0.5, 0.5061], ["Ti", "1a", 0.5155, 0, 0.1244], ["Ni", "1a", 0.604, 0, 0.7612], ["Ni", "1b", 0.3575, 0.5, 0.8763], ["Ni", "1b", 0.819, 0.5, 0.2537], ["Pd", "1a", 0.1219, 0, 0.3826], ["As", "1a", 0.2315, 0, 0.7088], ["As", "1a", 0.7389, 0, 0.4367], ["As", "1b", 0.2361, 0.5, 0.1791], ["As", "1b", 0.7193, 0.5, 0.9257]], "relaxed_in": "r²SCAN", "starting_structure": "a calculated one from the Open Quantum Materials Database"}, "ground_state": {"method": "r²SCAN", "program": "our DFT code", "energy_above_hull_meV_per_atom": 39, "magnetic_order": "none"}, "notes_on_the_results": {"notes": ["In 10²¹ V/m², Vzz comes out as −4.3 (asymmetry 0.57) at Pd. That isn't given as a value, since it's what is left of large parts that cancel, on which our codes have disagreed.", "By Löwdin's projections, As1's p orbital along the axis of Vzz holds 1.36 electrons, and the two across it 1.25 each on average; As3's p orbital along the axis of Vzz holds 1.29 electrons, and the two across it 1.33 each on average; As4's p orbital along the axis of Vzz holds 1.26 electrons, and the two across it 1.34 each on average. These counts move charge from anions to cations, so they compare only between sites with like neighbours, and to about 0.03 electron. In our tests an imbalance of under 0.2 electron followed the gradient poorly.", "The gradient at Ni1, Ni2 and Ni3 is less sure than the known error says. In our repeats of gradients over 0.3 × 10²¹ V/m² that passed our other checks, our DFT code's and VASP's sizes differed by over a quarter at 17 of 48 sites of Ni and 12 of 44 of Ir, against 4% of all others.", "At Zr1, Zr2, Ti, Ni1, Ni2 and Ni3, a coarser mesh of k-points may change the gradient by up to a quarter, or by 0.04 × 10²¹ V/m² where it is small.", "Where the asymmetry is near 1, Vzz's sign and axis say little."]}, "run_times": {"this_property": ["Our DFT code, r²SCAN single point with electric field gradients, 2 runs (11 atoms): 18 s (500 k-points) and 41 s (1,008 k-points) on 16 vCPUs (AMD EPYC).", "Our DFT code, r²SCAN single point (11 atoms, 500 k-points): 65 s on 16 vCPUs (Intel Xeon).", "Together these used 33 vCPU-minutes."]}}